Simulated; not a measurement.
{"formula": "AuSn2", "space_group": "Pbca", "property": "Mössbauer parameters", "of": {"nucleus": "197Au"}, "method": {"name": "r²SCAN", "program": "dft", "known_error": "Those of linear gold(I) were 11 to 38% too small, and those of square-planar gold(III) up to 1.9 mm/s off, most of all where the measured one is near zero."}, "notes": ["Spin–orbit coupling is left out, which can move the gradients at and beside Au and Sn. In our tests it moved some heavy elements' by next to nothing, and Bi's in Bi₂Se₃ by over half.", "The line was fitted to shifts from −1.47 to +2.45 mm/s, so one outside that range may be further off.", "The remaining notes are on the crystal's structure and ground state.", "r²SCAN puts grey tin, the reference for Sn, about 0.1 eV per atom too far below white tin, the metal (against the real difference in Mehl et al., arXiv:2010.07168). So a metal's formation energy can be about 0.1 eV too high for each Sn atom, as our fit to measured intermetallics also finds, with a wide scatter. That changes its energy above the hull only where elemental Sn is a competing phase."], "values": {"sites": {"Au": {"isomer_shift_mm_per_s": null, "quadrupole_splitting_mm_per_s": 1.49, "Vzz_1e21_V_per_m2": 13.8, "asymmetry": 0.32, "Vzz_axis": "at 90° to its shortest bond (to Sn)"}}}, "structure": {"cell": {"a": 6.95, "b": 7.071, "c": 12.044}, "sites": [["Au", "8c", 0.0105, 0.118, 0.1188], ["Sn", "8c", 0.1282, 0.0179, 0.6732], ["Sn", "8c", 0.1452, 0.2592, 0.412]], "relaxed_in": "r²SCAN", "starting_structure": "a measured one from the Crystallography Open Database"}, "ground_state": {"method": "r²SCAN", "program": "dft", "energy_above_hull_meV_per_atom": 8, "magnetic_order": "none"}, "notes_on_the_results": {"notes": ["The parameters are for atoms at rest. Velocities are for the γ ray of 77.3 keV. The splitting has the sign of eQVzz, for the ground level's tabulated quadrupole moment Q of +547 mb (Stone, IAEA, INDC(NDS)-0833, 2021).", "At Au the isomer shift comes out as +3.30 mm/s.", "By Löwdin's projections in the DFT code, Au's d orbitals hold 9.57 electrons, and dxy + dx²−y² − (dxz + dyz)/2 − dz² is −0.05, with z along the axis of Vzz. These counts move charge from anions to cations, so they compare only between sites with like neighbours, and to about 0.03 electron. A positive imbalance makes Vzz more positive, but uneven p orbitals, which aren't counted, often outweigh it.", "The isomer shift is against a source in Pt, from the density at the nucleus by a straight line that is fitted to the measured shifts of 12 sites. It misses those by nearly a fifth of their range, so the shift isn't given as a value."]}, "run_times": {"this_property": ["r²SCAN single point with electric field gradients (24 atoms, 336 k-points): 78 s on 16 vCPUs (Intel Xeon).", "r²SCAN single point with electric field gradients on a coarser k-mesh as a check (24 atoms, 150 k-points): 70 s on 4 vCPUs (Intel Xeon).", "r²SCAN single point (24 atoms, 150 k-points): 37 s on 16 vCPUs (AMD EPYC).", "Together these used 35 vCPU-minutes."]}}